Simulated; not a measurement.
{"formula": "Nb2NiRuSn2", "space_group": "I-42d", "property": "spin–orbit splittings at the band edges", "method": {"name": "r²SCAN with spin–orbit coupling", "program": "dft", "known_error": "In our tests on 11 semiconductors with no atom heavier than tellurium, r²SCAN's split-off energies were typically 5% under the measured ones (in Carrier and Wei, arXiv:cond-mat/0403409), while its gaps are usually too narrow, and its spin splittings have had only one test against measurement (Sakano et al., arXiv:1205.3005)."}, "notes": ["The bands, and so the gap, were made self-consistent with spin–orbit coupling, with no atom moved.", "Coordinates of k are in the reciprocal axes of the conventional cell.", "The remaining notes are on the crystal's structure and ground state.", "In an intermetallic compound, boride, carbide or silicide of a transition metal, the gap in r²SCAN can be too wide as well as too narrow."], "structure": {"cell": {"a": 6.085, "c": 12.134}, "sites": [["Nb", "8d", 0.2532, 0.25, 0.125], ["Ni", "4a", 0, 0, 0], ["Ru", "4b", 0, 0, 0.5], ["Sn", "8d", 0.7626, 0.25, 0.125]], "relaxed_in": "r²SCAN", "starting_structure": "a calculated one from the Open Quantum Materials Database"}, "values": {"r²SCAN_gap_without_the_coupling_eV": 0.36, "r²SCAN_gap_with_the_coupling_eV": 0.36, "valence_top_at": "Γ", "conduction_bottom_at": "near k = (0, 0, 0.83)", "valence_spin_splitting_meV": 0, "valence_spin_splitting_coefficient_α_eV_Å": 0.09, "conduction_spin_splitting_meV": 0}, "ground_state": {"method": "r²SCAN", "program": "dft", "energy_above_hull_meV_per_atom": 0, "magnetic_order": "none"}, "notes_on_the_results": {"notes": ["Without the coupling, neither edge is a threefold level that lies clear of the other bands, so no split-off energy is given.", "Spins at the valence edge: the band's two branches lie within 1 meV of each other. Near Γ they part by 2αk, with a linear coefficient α of 0.09 eV Å across [0 0 1] and next to nothing along it. The spins turn the opposite way to k as k goes round the point, in Dresselhaus's pattern. Their component along any one axis makes up at most 50% of their squared length, with each direction of k weighted by its splitting squared. Rashba's pattern makes up 0% of the spins' squared length, with the same weights.", "Spins at the conduction edge: the band's two branches lie within 1 meV of each other. The edge lies 0.086 Å⁻¹ from the zone-boundary point k = (0, 0, 1), where time reversal makes them meet, and 23 meV lower than the band there. That is more than the splitting, so the edge has been moved by something else, and no linear coefficient describes it."]}, "run_times": {"this_property": ["r²SCAN+SOC single point with band energies (12 atoms, 75 k-points, with a search for the band edges over many further k-points): 47 s on 16 vCPUs (AMD EPYC)."]}}